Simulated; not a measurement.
{"formula": "Ga2AlN3", "space_group": "Imm2", "property": "point defect", "of": {"defect": "Mg on Al's site"}, "method": {"name": "r²SCAN supercell at one k-point, searched from several starting structures in PBEsol, corrected for its size, and set against HSE06's band edges", "program": "VASP 6.6.1, with our DFT code for the band edges and the permittivity, and pydefect 0.10.1 for the correction", "known_error": "Twenty-four acceptors' levels were 0.26 eV from measured ones on average, and mostly too deep, and localised holes were up to 0.8 eV too deep; formation energies were 0.5 eV off for Schottky and Frenkel pairs, nearly all in halides, and a like calculation of neutral oxygen vacancies was 0.8 eV off."}, "notes": ["Charges from +1 to −1 were calculated, in a supercell of 72 atoms whose images lie 9.5 Å apart. There, at one mean-value k-point, away from Γ, VASP relaxed nine defect structures with PBEsol, and then, with r²SCAN, the best at each charge that the defect held. A relaxation stops, often at its first step in the second functional, once it is predicted to gain under 4 meV more in the first or 8 meV in the second, and that gain is counted. One that runs out of steps may have up to 50 meV left. The size correction (after Kumagai and Oba) uses a static permittivity of 9.2.", "The remaining notes are on the crystal's structure and ground state.", "The gap in r²SCAN is typically 20 to 30% too narrow, by our tests."], "caution": "Some of these results are doubtful; see the notes after them.", "structure": {"cell": {"a": 3.151, "b": 9.453, "c": 4.451}, "sites": [["Ga", "4d", 0, 0.3341, 0], ["Al", "2a", 0, 0, 0.0011], ["N", "2b", 0, 0.5, 0.7377], ["N", "4d", 0, 0.1627, 0.7565]], "relaxed_in": "r²SCAN", "starting_structure": "a calculated one from the Alexandria database"}, "values": {"host_band_gap_eV": 3.77, "stable_charges": [0, -1], "further_charges_may_be_stable": true, "transition_levels": [{"charges": "0/-1", "above_valence_band_eV": 0.79, "below_conduction_band_eV": 2.98}], "formation_energy_with_fermi_level_at_valence_band_top_eV": {"0": 2.09, "-1": 2.87}, "formation_energy_with_fermi_level_in_mid_gap_eV": 0.99, "growth_for_these_energies": {"favours_the_defect": "most", "chemical_potentials_from_elements_at_0_K_eV": {"Mg": -0.85, "Al": -2.23}, "in_equilibrium_with": ["the phases into which the crystal would decompose, in its place", "N₂ gas at 1000 K and 1 bar", "solid AlN from the Materials Project", "solid Mg₃N₂ from the Materials Project"]}, "unpaired_electrons": {"0": 1, "-1": 0}}, "ground_state": {"method": "r²SCAN", "program": "our DFT code", "energy_above_hull_meV_per_atom": 13, "magnetic_order": "none"}, "notes_on_the_results": {"notes": ["Aligned by the mean electrostatic potential, HSE06's valence-band top lies 0.60 eV below r²SCAN's, and its conduction-band bottom 0.22 eV above r²SCAN's, whose gap is 2.95 eV with the supercell's settings. Unless it is said below, a deep level stays put while those edges move, so its depth changes by that edge's shift.", "At the level (0/−1) the hole is localised on and around one N (one with 3 Ga and 1 Mg neighbours), though it is at the point of spreading. Its energy is taken from the orbital that it empties, in the distorted cell with that orbital filled, since r²SCAN would spread it out, and moves with the valence-band top from r²SCAN to HSE06. In our tests holes that spread this far over their neighbours came out 0.2 to 0.3 eV too deep in a cell of the usual size. It isn't known whether the defect can turn positive, since no starting structure put a second hole into the first one's distortion.", "At a charge of −1, it has 4 N at 2.01 Å, where Al had 4 N at 1.89 Å. At a charge of 0 the defect has the localised hole. 35% of its orbital is on one N, with 32% in all on two more N nearby. The first N's 3 bonds to Ga, of 1.91 Å, lengthen by 0.03 Å, and its bond to Mg, of 2.00 Å, lengthens by 0.08 Å.", "These energies put the crystal 13 meV per atom above its competing phases of other formulas, which is within the functional's error, so it is taken as level with them, which narrows the chemical potentials' range or fixes them.", "The following capture's numbers are only for information, and aren't settled, since the carrier is loosely trapped, and in GaN such a one's emission came out 0.8 eV too low. At a charge of 0 the defect can capture an electron from the conduction-band bottom, which frees 2.98 eV. The atoms then move, by 1.1 amu^½ Å in mass-weighted distance, and give 0.40 eV to phonons, so the emission peaks at 2.58 eV. Of that relaxation, 0.15 eV is the correction for the cell's size, mostly for the ions' polarisation beyond it. The motion and its forces are only those within the cell. By the forces that set off that motion, the phonons' mean energy is 62 meV, and so the Huang–Rhys factor is 6.5. That makes the band 0.37 eV wide at half its height in the cold, and 0.41 eV at 300 K. The two states' parabolas cross 4.2 eV up, which is the classical barrier to capture without light. Any error in HSE06's gap passes into these energies.", "With the Fermi level at the valence-band top, the formation energy is 3.93 eV at a charge of +1. By these runs that charge is never stable, and in a larger cell the defect may not keep it.", "N₂ is taken as no richer than at 1000 K and 1 bar, and all else is at 0 K. With the Fermi level less than 0.89 eV below the conduction-band bottom its energy is below zero, so it would form until it had pushed the Fermi level back.", "Only the nearest neighbours are listed, so longer bonds may be left out. HSE06 often makes so wide a gap too narrow, by a few tenths of an eV or, in the widest, by over 2 eV, so levels may lie further from one edge or both than is given, and one just inside the true gap may be missed. The edges' error also passes into the formation energies of charged states, and of those with a shallow or localised carrier."]}, "run_times": {"this_property": ["Our DFT code, r²SCAN single point (6 atoms, 135 k-points): 6 s on 4 vCPUs (Intel Xeon Platinum 8488C).", "Our DFT code, HSE06 single point (6 atoms, 135 k-points): 12 s on 16 vCPUs (AMD EPYC).", "Our DFT code, r²SCAN single point with band energies (6 atoms, 243 k-points, bands at 4 k-points): 9 s on 4 vCPUs (Intel Xeon Platinum 8175M).", "Our DFT code, r²SCAN DFPT Γ-point phonons, permittivity and Born charges with their ground state (6 atoms, 240 k-points, further k-points of its own for the field's response): 40 s on 4 vCPUs (Intel Xeon 6975P-C).", "pydefect, finite-size charge corrections, 14 runs: 2 to 3 s each on 4 vCPUs, summing to 33 s.", "Its runs, timed or not, include those on the perfect crystal, and any on an element, but not those behind its hull of competing phases."]}}